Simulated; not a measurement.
{"formula": "Na3IrH6", "space_group": "Pnma", "property": "orbital make-up of the electronic states", "method": {"name": "r²SCAN, with Löwdin's projections of the states", "program": "our DFT code", "known_error": "In our tests on 61 crystals, our DFT code and VASP agreed within 0.05 eV on a centre and 1 point on a share nine times in ten, but another choice of orbitals often changes a share by 10 to 60% of itself, and typically moves a centre by 0.1 eV, or by 0.3 for an early metal's d and 0.7 for a metal's p."}, "notes": ["Our DFT code projects the states on free atoms' orbitals, made orthogonal by Löwdin's method, and our own script averages over energy, so counts and shares are approximate.", "A shell's centre is the mean energy of the middle 80% of its filled states, over all its element's atoms, and its marks are the means around their 10% and 90% points. Its count includes its share of the bonds, so a formally empty shell has one too.", "Energies are from the valence-band top, and states are counted down to −12 eV. A shell may have gaps between its marks, so its centre is a mean and needn't be a level. Weight in a distant band can pull a mark far out, and the centre too.", "The shares of the highest filled and the lowest empty state are means over any states that are degenerate with them. Those within 0.3 eV can differ, since a flatter band nearby can outweigh that state.", "These states are calculated without spin–orbit coupling, which would split Ir 5d.", "The remaining notes are on the crystal's structure and ground state.", "The gap in r²SCAN is typically 20 to 30% too narrow, by our tests.", "With spin–orbit coupling a gap in r²SCAN is usually too narrow, so it needn't be nearer the real one than the gap without."], "caution": "Some of these results are doubtful; see the notes after them.", "values": {"filled_shells": {"Ir 5d": {"electrons_per_atom": 8.2, "centre_eV": -1.03, "lower_mark_eV": -4.0, "upper_mark_eV": 0.0}, "H 1s": {"electrons_per_atom": 1.3, "centre_eV": -2.34, "lower_mark_eV": -5.1, "upper_mark_eV": -0.9}}, "shares_within_0.3_eV_of_the_valence_band_top_percent": {"Ir 5d": 94, "H 1s": 3, "the rest": 3}, "shares_within_0.3_eV_of_the_conduction_band_bottom_percent": {"H 1s": 31, "Ir 5d": 26, "the rest": 43}, "shares_of_the_highest_filled_state_percent": {"Ir 5d": 96, "H 1s": 2, "the rest": 1}, "shares_of_the_lowest_empty_state_percent": {"H 1s": 33, "Ir 5d": 27, "the rest": 40}}, "structure": {"cell": {"a": 9.28, "b": 5.207, "c": 9.539}, "sites": [["Na", "4c", 0.0447, 0.25, 0.1279], ["Na", "4c", 0.2209, 0.25, 0.7489], ["Na", "4c", 0.3965, 0.25, 0.033], ["Ir", "4c", 0.2212, 0.25, 0.4004], ["H", "4c", 0.1245, 0.25, 0.5463], ["H", "4c", 0.3131, 0.25, 0.2504], ["H", "8d", 0.1084, 0.0293, 0.3373], ["H", "8d", 0.1693, 0.5219, 0.965]], "relaxed_in": "r²SCAN", "starting_structure": "a calculated one from the Materials Project"}, "ground_state": {"method": "r²SCAN", "program": "our DFT code", "energy_above_hull_meV_per_atom": 0, "magnetic_order": "none"}, "notes_on_the_results": {"notes": ["The rest of the states lies in shells that aren't named, such as most elements' outer s, or in no orbital, as between the atoms. At the conduction-band bottom it is so large that the named shells are a poor description. Most metals' empty p shells aren't projected on, so their neighbours' counts and shares take in part of that weight."]}, "run_times": {"this_property": ["Our DFT code, r²SCAN single point with density of states (40 atoms, 45 k-points, 396-point k-mesh for the density of states): 33 s on 16 vCPUs (AMD EPYC)."]}}